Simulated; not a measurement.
{"material": "amorphous SiO₂/largely crystalline HfO₂ with an oxide layer of 75% In and 25% Ge", "family": "dipole layers between amorphous silica and largely crystalline hafnia", "design": {"dopant": "Ge", "codopant": "In", "share": 75}, "added_cations_1e14_per_cm2": {"Ge": 1.81, "In": 5.44}, "method": "Learned potentials made this structure. NEP89 quenched the two films, and PET-MAD relaxed them, and then, with every mass set to 25 u, melted the middle of the stack at 5000 K, held it at 3200 K for 4.5 ps, cooled it to 1400 K in 9 ps and then to 100 K, and relaxed it. r²SCAN at 500 eV (PAW, Γ point, dipole correction) then relaxed it for up to 12 steps, towards 0.12 eV/Å. Atoms tagged 0 stayed where the potentials put them, and those tagged 2 moved as one body. The undoped stacks' and crystalline oxides' values were calculated beforehand in the DFT code, with the same PAW files. A threshold shift is the vacuum step of a blank, which is the same stack with a layer of HfO₂, less this stack's.", "check_against_measurements": "This method missed its check: for six elements, differences between mean shifts were 0.32 V off, where 0.25 was allowed and predicting no change gives 0.44. That supports a large change's direction, and not its size. The other quantities are unchecked. No measured shift was compared for Ge. No measured shift was compared for In.", "limits": "There is no silicon channel, gate metal or fixed charge, and the layer was put at the interface by hand. The potentials have no explicit long-range electrostatics. PET-MAD's energies favour large dipoles more than r²SCAN's do, so it probably exaggerates differences between layers. The slab's free faces can set its gap. The melt's height is fixed by an assumed volume for each oxide, which the added thickness mostly repeats.", "note": "This is one small glass. Its step scatters from glass to glass by 0.6 to 1.2 V, depending on the layer, so only the mean of many is a prediction. A state's shares are as the DFT code divides it among the atoms, and another division would give other shares.", "zero_of_the_shifts": "The blank only adds HfO₂ to HfO₂, which should shift nothing, yet its vacuum step lies 0.26 ± 0.05 V from that of the stack with no layer, for an unknown cause. So the zero of these shifts is unsure by about that much, and those from the blank were mostly more negative than the measured ones. This layer's mean shift is negative from the blank and positive from the stack with no layer, so the calculation doesn't show which way it moves a threshold.", "threshold_shift_of_all_cells_V": {"mean": -0.143, "standard_error": 0.076, "cells": 127, "mean_from_the_stack_with_no_layer": 0.118}, "r2SCAN": {"vacuum_step_hafnia_less_silica_eV": -1.535, "slab_gap_eV": 2.976, "highest_filled_state_shares": {"Si": 0.03, "O": 0.95, "Hf": 0.01, "Ge": 0.0, "In": 0.01}, "lowest_empty_state_shares": {"Si": 0.01, "O": 0.57, "Hf": 0.09, "Ge": 0.05, "In": 0.27}, "threshold_shift_V": 0.683, "largest_force_left_eV_per_angstrom": 0.082, "dopants": {"Ge": {"effective_coordination_number": 3.98, "oxygen_bond_angstrom": 1.761, "share_of_its_oxygens_on_Si": 0.0, "share_of_its_oxygens_on_Hf": 0.62}, "In": {"effective_coordination_number": 4.99, "oxygen_bond_angstrom": 2.135, "share_of_its_oxygens_on_Si": 0.19, "share_of_its_oxygens_on_Hf": 0.77}}, "Si_O_Si_bridges": 45, "oxygens_on_one_Si": 6, "O_O_bonds": 0}, "structure_from_the_learned_potentials": {"cell_angstrom": [10.5, 10.5, 29.0], "elements": "Si O Si O O O O O O Si O O O O Si Si O Si O Si O O O O Si O Si Si O O Si O O Si Si Si O O O Si O Si O O O Si Si Si Si O O O O O O O O O O O Si Si O O Si O O Si O O O O O O O Hf Hf O O Hf O O O Hf O O Hf O Hf O O Hf O Hf O O Hf Hf O O Hf O O Hf O O O O Hf Hf Hf O O O O O Hf O Hf O O O O O O O O Hf Hf O O O Hf Hf Hf O O O O O O Hf Hf O Ge In O O O In O O In O O In O O O In O Ge O O In", "tags": "000101000011010100011110011110011111011001010010000110010001110111100011112121111121212121212111112212112121222211122122222112111221221212221222111111111111111111111", "positions_angstrom": [[9.522, 5.212, 6.43], [1.116, 10.161, 7.64], [8.882, 2.516, 6.423], [1.621, 9.958, 11.495], [2.77, 6.05, 5.598], [10.31, 1.577, 17.814], [8.828, 3.955, 5.646], [6.67, 3.954, 8.996], [2.35, 8.626, 5.715], [1.227, 9.735, 6.051], [0.356, 7.905, 12.688], [10.394, 5.047, 12.064], [7.623, 1.512, 6.156], [4.556, 8.245, 10.082], [9.323, 7.994, 6.37], [3.341, 4.399, 9.197], [2.025, 3.406, 5.335], [4.542, 7.228, 8.881], [2.175, 1.933, 7.386], [2.942, 0.311, 10.951], [8.503, 1.07, 10.711], [0.836, 1.749, 9.656], [2.831, 1.836, 11.433], [5.944, 7.46, 8.062], [6.15, 8.318, 6.682], [4.213, 10.152, 11.65], [9.613, 8.592, 13.491], [10.054, 7.843, 9.509], [2.935, 0.261, 9.34], [8.635, 5.38, 7.798], [1.447, 2.0, 5.928], [7.068, 9.466, 10.515], [6.214, 2.195, 10.953], [6.946, 9.207, 12.122], [9.031, 5.529, 11.39], [1.508, 2.66, 10.874], [1.71, 0.561, 5.208], [4.275, 3.111, 9.449], [5.665, 8.271, 12.485], [3.375, 7.465, 6.166], [9.518, 6.581, 5.587], [7.435, 1.585, 11.829], [7.717, 8.217, 6.262], [4.189, 5.756, 9.528], [3.365, 7.484, 7.791], [2.111, 4.739, 6.311], [1.473, 8.297, 11.604], [8.258, 4.146, 8.773], [6.875, 0.624, 7.322], [3.033, 4.495, 7.607], [9.944, 7.774, 7.876], [6.868, 0.265, 12.767], [0.62, 2.39, 12.223], [5.924, 9.937, 6.774], [8.842, 2.826, 8.021], [9.637, 9.359, 9.918], [4.935, 7.755, 5.711], [0.576, 4.932, 6.81], [10.242, 9.147, 5.681], [1.071, 7.725, 10.127], [8.315, 10.239, 9.778], [5.806, 2.676, 9.442], [5.98, 1.523, 8.314], [9.127, 6.823, 10.361], [4.318, 8.532, 11.635], [8.746, 4.309, 10.295], [8.217, 8.434, 12.668], [1.67, 0.915, 8.538], [10.326, 1.927, 6.051], [8.086, 10.448, 8.167], [2.047, 4.052, 10.177], [2.954, 7.769, 12.053], [4.697, 9.051, 19.292], [8.689, 3.714, 19.472], [1.452, 4.765, 23.788], [10.184, 2.44, 19.688], [8.457, 6.21, 22.258], [1.557, 6.256, 20.06], [8.39, 6.69, 20.024], [10.49, 6.259, 16.114], [2.614, 9.868, 14.064], [3.866, 8.854, 16.536], [6.7, 2.374, 21.782], [10.363, 7.417, 19.476], [1.445, 2.322, 23.725], [6.44, 4.082, 18.529], [3.2, 3.618, 23.364], [1.408, 8.736, 19.349], [6.702, 3.624, 23.368], [8.654, 0.186, 15.85], [4.955, 10.016, 23.784], [3.144, 2.161, 19.54], [10.198, 7.617, 21.767], [2.005, 5.0, 18.213], [1.445, 3.483, 19.468], [1.186, 10.214, 16.242], [5.13, 10.294, 17.632], [6.848, 2.352, 19.606], [6.705, 10.344, 21.971], [8.458, 10.022, 23.782], [8.015, 5.404, 18.442], [3.205, 5.088, 21.972], [6.904, 9.432, 18.32], [6.368, 7.951, 19.706], [10.201, 10.344, 21.961], [8.137, 2.633, 15.982], [3.2, 2.367, 21.776], [6.027, 1.677, 17.859], [4.955, 0.959, 22.262], [10.205, 8.871, 23.35], [1.452, 0.956, 22.25], [10.193, 2.371, 21.77], [8.46, 1.215, 20.101], [3.276, 0.725, 18.172], [9.632, 8.251, 17.82], [8.453, 2.329, 23.734], [4.955, 6.207, 22.261], [6.508, 6.778, 18.134], [3.206, 8.87, 23.354], [6.715, 7.622, 21.776], [3.208, 7.616, 21.772], [3.207, 10.34, 21.964], [4.949, 4.768, 23.792], [1.523, 7.494, 15.643], [1.377, 1.067, 20.087], [1.454, 7.574, 23.72], [9.548, 5.091, 14.728], [6.982, 1.245, 14.91], [7.66, 5.993, 14.669], [8.464, 7.578, 23.733], [6.704, 5.095, 21.979], [10.39, 5.779, 18.244], [8.452, 0.963, 22.256], [1.454, 6.202, 22.254], [5.348, 3.474, 16.879], [4.948, 2.325, 23.738], [8.427, 5.9, 16.614], [4.96, 7.575, 23.731], [8.454, 4.773, 23.789], [10.203, 5.089, 21.968], [4.993, 6.56, 20.251], [6.71, 8.872, 23.36], [10.2, 3.618, 23.36], [1.456, 10.016, 23.775], [9.591, 1.636, 16.191], [9.866, 3.57, 13.42], [9.26, 7.709, 14.843], [5.846, 5.118, 15.768], [7.907, 5.668, 12.614], [8.009, 8.827, 16.589], [1.342, 4.814, 16.417], [3.425, 6.389, 17.859], [1.263, 10.405, 18.225], [6.684, 7.621, 15.406], [6.103, 10.266, 15.86], [5.021, 6.964, 16.576], [3.635, 3.54, 18.034], [5.001, 1.565, 20.19], [0.17, 2.148, 14.888], [3.213, 7.634, 19.621], [5.429, 2.365, 15.266], [2.325, 9.041, 15.581], [7.988, 2.428, 13.091], [9.875, 10.147, 13.582], [1.099, 0.692, 13.623]]}, "structure_after_r2SCAN": {"cell_angstrom": [10.5, 10.5, 29.0], "elements": "Si O Si O O O O O O Si O O O O Si Si O Si O Si O O O O Si O Si Si O O Si O O Si Si Si O O O Si O Si O O O Si Si Si Si O O O O O O O O O O O Si Si O O Si O O Si O O O O O O O Hf Hf O O Hf O O O Hf O O Hf O Hf O O Hf O Hf O O Hf Hf O O Hf O O Hf O O O O Hf Hf Hf O O O O O Hf O Hf O O O O O O O O Hf Hf O O O Hf Hf Hf O O O O O O Hf Hf O Ge In O O O In O O In O O In O O O In O Ge O O In", "tags": "000101000011010100011110011110011111011001010010000110010001110111100011112121111121212121212111112212112121222211122122222112111221221212221222111111111111111111111", "positions_angstrom": [[9.522, 5.212, 6.43], [1.116, 10.161, 7.64], [8.882, 2.516, 6.423], [1.725, 9.995, 11.341], [2.77, 6.05, 5.598], [10.637, 2.375, 17.605], [8.828, 3.955, 5.646], [6.67, 3.954, 8.996], [2.35, 8.626, 5.715], [1.227, 9.735, 6.051], [0.463, 8.138, 12.674], [10.505, 5.362, 11.812], [7.623, 1.512, 6.156], [4.641, 8.252, 10.077], [9.323, 7.994, 6.37], [3.36, 4.417, 9.18], [2.025, 3.406, 5.335], [4.542, 7.228, 8.881], [2.175, 1.933, 7.386], [3.012, 0.394, 10.902], [8.574, 1.211, 10.589], [0.832, 1.77, 9.629], [2.78, 1.893, 11.443], [5.944, 7.46, 8.062], [6.15, 8.318, 6.682], [4.341, 10.271, 11.523], [9.826, 9.026, 13.413], [10.109, 7.942, 9.482], [3.007, 0.373, 9.291], [8.635, 5.38, 7.798], [1.447, 2.0, 5.928], [7.229, 9.531, 10.566], [6.234, 2.231, 10.932], [7.072, 9.375, 12.176], [9.056, 5.713, 11.257], [1.495, 2.735, 10.799], [1.71, 0.561, 5.208], [4.274, 3.122, 9.45], [5.77, 8.447, 12.499], [3.375, 7.465, 6.166], [9.518, 6.581, 5.587], [7.546, 1.728, 11.732], [7.717, 8.217, 6.262], [4.203, 5.766, 9.532], [3.365, 7.484, 7.791], [2.111, 4.739, 6.311], [1.58, 8.381, 11.545], [8.258, 4.146, 8.773], [6.875, 0.624, 7.322], [3.033, 4.495, 7.607], [9.944, 7.774, 7.876], [7.046, 0.448, 12.732], [0.577, 2.672, 12.117], [5.924, 9.937, 6.774], [8.842, 2.826, 8.021], [9.772, 9.486, 9.867], [4.935, 7.755, 5.711], [0.576, 4.932, 6.81], [10.242, 9.147, 5.681], [1.107, 7.726, 10.12], [8.414, 10.319, 9.756], [5.801, 2.682, 9.427], [5.98, 1.523, 8.314], [9.05, 7.009, 10.264], [4.429, 8.653, 11.604], [8.746, 4.409, 10.278], [8.344, 8.59, 12.799], [1.67, 0.915, 8.538], [10.326, 1.927, 6.051], [8.086, 10.448, 8.167], [2.047, 4.107, 10.114], [3.063, 7.898, 12.062], [5.066, 9.883, 19.093], [9.103, 4.549, 19.207], [1.87, 5.67, 23.551], [10.583, 3.28, 19.464], [8.875, 7.115, 22.021], [1.972, 7.098, 19.84], [8.791, 7.5, 19.841], [10.87, 6.812, 15.833], [2.83, 10.394, 13.842], [4.167, 9.615, 16.385], [7.118, 3.279, 21.545], [10.746, 8.294, 19.265], [1.864, 3.226, 23.488], [6.818, 4.911, 18.303], [3.619, 4.522, 23.127], [1.827, 9.564, 19.069], [7.12, 4.529, 23.131], [8.932, 0.934, 15.673], [5.373, 10.92, 23.547], [3.536, 3.01, 19.313], [10.617, 8.522, 21.53], [2.382, 5.822, 17.998], [1.836, 4.328, 19.252], [1.497, 10.887, 16.007], [5.46, 11.111, 17.463], [7.253, 3.189, 19.365], [7.123, 11.249, 21.734], [8.876, 10.927, 23.545], [8.381, 6.23, 18.251], [3.623, 5.993, 21.735], [7.261, 10.357, 18.184], [6.798, 8.832, 19.485], [10.62, 11.248, 21.724], [8.412, 3.407, 15.686], [3.618, 3.272, 21.539], [6.448, 2.486, 17.619], [5.373, 1.863, 22.025], [10.623, 9.776, 23.113], [1.871, 1.86, 22.012], [10.612, 3.276, 21.534], [8.871, 2.076, 19.883], [3.634, 1.59, 17.915], [9.839, 9.241, 17.846], [8.871, 3.234, 23.497], [5.373, 7.111, 22.024], [6.974, 7.693, 17.867], [3.624, 9.774, 23.117], [7.133, 8.527, 21.539], [3.627, 8.52, 21.535], [3.625, 11.245, 21.727], [5.367, 5.672, 23.555], [1.892, 8.11, 15.508], [1.777, 1.917, 19.849], [1.873, 8.479, 23.483], [9.906, 5.792, 14.398], [7.219, 1.912, 14.751], [7.97, 6.65, 14.484], [8.883, 8.483, 23.496], [7.122, 6.0, 21.742], [10.816, 6.703, 17.968], [8.871, 1.867, 22.019], [1.872, 7.106, 22.017], [5.711, 4.235, 16.656], [5.366, 3.229, 23.501], [8.808, 6.431, 16.391], [5.378, 8.48, 23.494], [8.872, 5.677, 23.552], [10.622, 5.994, 21.731], [5.428, 7.425, 20.0], [7.128, 9.777, 23.123], [10.618, 4.523, 23.123], [1.874, 10.92, 23.538], [9.826, 2.39, 16.041], [9.978, 4.046, 13.293], [9.612, 8.39, 14.905], [6.209, 5.848, 15.531], [8.01, 5.841, 12.534], [8.306, 9.572, 16.458], [1.7, 5.398, 16.244], [3.841, 7.156, 17.632], [1.645, 11.25, 17.98], [7.035, 8.331, 15.219], [6.403, 10.906, 15.711], [5.395, 7.738, 16.366], [4.035, 4.366, 17.84], [5.405, 2.407, 19.936], [0.436, 2.78, 14.74], [3.614, 8.446, 19.374], [5.674, 3.042, 15.1], [2.648, 9.673, 15.421], [8.104, 2.684, 12.912], [10.046, 10.577, 13.284], [1.242, 1.172, 13.6]]}, "run_times": ["melt and quench of 2 cells with the learned potential PET-MAD, 64 runs (165 atoms): 2,403 to 6,592 s each on 4 vCPUs (AMD EPYC, Intel Xeon).", "r²SCAN relaxation, 128 runs (165 atoms): 144 to 1,420 s each on 16 vCPUs (AMD EPYC, Intel Xeon).", "HSE06 single point, 4 runs (165 atoms): 436 to 690 s each on 16 vCPUs (AMD EPYC, Intel Xeon)."]}